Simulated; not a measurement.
{"formula": "Zr4Co", "space_group": "I4/m", "property": "relaxed structure and formation energy", "method": {"name": "r²SCAN", "program": "dft", "known_error": "On magnetic metals in our tests, it missed measured formation enthalpies by 0.08 eV per atom and volumes by 2% on average. Its competing phases and elements may have used any of our builds. Put on one zero, their energies agreed within 0.13 meV per atom in nine of ten, but about one magnetic run in fifty ended in another state."}, "notes": ["A learned potential took the relaxation's first steps, and DFT finished it. No distortion of lower symmetry was looked for, except any that an order of spins or orbitals brings, so the crystal may be unstable against one.", "The hull is built from a list of measured and predicted phases of these elements, in the same method. Most of those were relaxed by a learned potential and then loosely by DFT, which in a few left the potential's cell as it was.", "In our tests the cohesive energies of 22 transition metals missed by 0.4 eV per atom on average, and a compound carries its elements' errors in proportion.", "The states at the Fermi level are averaged over about 0.1 eV.", "The formation energy is relative to ω-Zr (lower in r²SCAN than its usual form) and ferromagnetic fcc Co (lower in r²SCAN than its usual form).", "Our list of phases has no other structure of this formula, so none was compared.", "r²SCAN puts the magnetic metals Cr, Fe and Co too low in energy beside many of their compounds, so one that has been made can seem unstable, most of all where that element is among its competing phases. In our tests, the formation energies of CoSb, Co₂P, Zr₂Co, HfCo₂, FeGe, FeSi and Cr₃Si lay about 0.1 to 0.2 eV per atom above measured ones, but those of Pt's alloys with Cr or Fe (CrPt₃, FePt, FePt₃ and Fe₃Pt) lay about as far below.", "r²SCAN can give a metal moments that are too large, or that the real one lacks, and can choose the wrong order."], "caution": "Some of these results are doubtful; see the notes after them.", "structure": {"cell": {"a": 7.945, "c": 3.256}, "sites": [["Zr", "8h", 0.2277, 0.418, 0], ["Co", "2a", 0, 0, 0]], "relaxed_in": "r²SCAN", "before_relaxation": {"source": "a calculated one from the Alexandria database", "space_group": "I4/m", "cell": {"a": 7.861, "c": 3.287}, "sites": [["Zr", "8h", 0.2263, 0.4184, 0], ["Co", "2a", 0, 0, 0]]}}, "values": {"formation_energy_eV_per_atom": -0.077, "energy_above_hull_meV_per_atom": 50, "cohesive_energy_eV_per_atom": 5.57, "band_gap_eV": 0.0, "states_at_fermi_level_per_eV_per_atom": 1.0, "unenhanced_sommerfeld_coefficient_mJ_per_K2_per_mol_of_atoms": 2.36, "density_g_per_cm3": 6.85, "volume_Å3_per_atom": 20.55, "magnetic_order": "ferromagnetic", "kind_of_order_is_decided_in_this_method": false, "net_moment_μB_per_formula_unit": 1.37, "dimensions_of_bonding": 3, "is_polar": false, "nearest_neighbours_Å": {"Zr–Co": 2.78}, "neighbours": {"Zr": "2 Co at 2.78 Å (72° apart) and 10 Zr at 3.15 to 3.26 Å [distorted anticuboctahedron]", "Co": "8 Zr at 2.78 Å [cube]"}, "shortest_distances_of_other_pairs_Å": {"Co–Co": 3.26}, "lowest_mixture_of_other_formulas": [{"formula": "Zr", "share_of_atoms": 0.6}, {"formula": "ZrCo", "space_group": "Pm-3m", "share_of_atoms": 0.4, "formation_energy_eV_per_atom": -0.318, "structure_is_from": "the Materials Project"}], "energy_above_that_mixture_meV_per_atom": 50}, "notes_on_the_results": {"notes": ["The magnetic order is undecided, since the lowest states are too close to rank with confidence."]}, "run_times": {"relaxation_and_ground_state": ["The learned potential PET-OMat, first guess at the structure, which DFT may not use (5 atoms): 8 s on 4 vCPUs (AMD EPYC).", "r²SCAN single point, 7 runs: from 9 s (5 atoms, 81 k-points, spin-polarised) to 51 s (20 atoms, 27 k-points, spin-polarised) on 4 vCPUs (Intel Xeon), summing to 2.5 min.", "r²SCAN single point, 9 runs (spin-polarised): from 9 s (5 atoms, 1,280 k-points) to 2.1 min (20 atoms, 320 k-points) on 16 vCPUs, summing to 7.5 min.", "r²SCAN relaxation, 5 runs (spin-polarised): from 10 s (5 atoms, 375 k-points, 5 steps) to 6.0 min (20 atoms, 320 k-points, 6 steps) on 16 vCPUs (Intel Xeon), summing to 12 min.", "r²SCAN single point with band energies (5 atoms, 1,280 k-points, bands at 317 k-points, spin-polarised): 32 s on 16 vCPUs (Intel Xeon).", "Together these used 5.6 vCPU-hours."]}}